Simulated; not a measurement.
{"formula": "ZrTiAl", "space_group": "Cmcm", "property": "magnetic ground state among collinear orders", "method": {"name": "r²SCAN", "program": "dft", "known_error": "On metals with no moment on V to Ni or in an f shell in our tests, it told rightly whether a magnet has a net moment or is an antiferromagnet in 4 of 7, gave moments to 7 of 18 that have no magnetic order, and made weak magnets' moments several times too large. Its competing phases and elements may have used any of our builds. Put on one zero, their energies agreed within 0.13 meV per atom in nine of ten, but about one magnetic run in fifty ended in another state."}, "notes": ["The moments are spins alone, and a site's is that within a sphere whose radius is about 0.4 of its atom's shortest bond."], "caution": "Some of these results are doubtful; see the notes after them.", "values": {"magnetic_order": "antiferromagnetic", "kind_of_order_is_decided_in_this_method": true, "net_moment_μB_per_formula_unit": 0.0, "site_moments_μB": {"Ti": [0.47, -0.47]}, "list_of_orders": [{"order": "the ground state's order (spins opposed in half of the Ti–Ti pairs at 2.91 Å, all at 4.78 Å and half at 7.30 Å)", "energy_meV_per_magnetic_atom": -8.4}, {"order": "spins opposed in half of the Ti–Ti pairs at 2.91 Å, none at 4.78 Å and all at 7.30 Å", "energy_meV_per_magnetic_atom": -5.6}, {"order": "spins opposed in half of the Ti–Ti pairs at 2.91 Å, none at 4.78 Å and none at 7.30 Å", "energy_meV_per_magnetic_atom": -3.8}, {"order": "no moments", "energy_meV_per_magnetic_atom": 0}]}, "structure": {"cell": {"a": 3.174, "b": 14.792, "c": 4.766}, "sites": [["Zr", "4c", 0, 0.0686, 0.25], ["Ti", "4c", 0, 0.7344, 0.25], ["Al", "4c", 0, 0.3874, 0.25]], "relaxed_in": "r²SCAN", "starting_structure": "a calculated one from the Alexandria database"}, "ground_state": {"method": "r²SCAN", "program": "dft", "energy_above_hull_meV_per_atom": 43}, "notes_on_the_results": {"notes": ["By their coarse meshes of k-points, the list's energies can be several meV off.", "Another structure of this formula, one from Alexandria in space group P6_3/mmc, lies 8 meV per atom below the crystal.", "Spins are opposed in half of the Ti–Ti pairs at 2.90 Å and in all at 3.17 Å. The spins form alternating (111) layers, 2.6 Å apart. Only some starts reach its moments, and DFT often gives such a metal moments that the real one lacks, so this one's may not be real.", "This is the lowest state found from 11 collinear starts. The list's distances and energies, per Ti, are from rougher runs with fewer k-points, on the structure relaxed from parallel spins. With the two compared states relaxed and with the full k-points, this state lies 9.9 meV per Ti below the state without moments.", "In its magnetic order, a distortion strains the crystal by up to 0.3%, which is averaged out in the structure that is given."]}}